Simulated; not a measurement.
{"material": "amorphous SiO₂/largely crystalline HfO₂ with an oxide layer of 50% Al and 50% Tm", "family": "dipole layers between amorphous silica and largely crystalline hafnia", "design": {"dopant": "Tm", "codopant": "Al", "share": 50}, "added_cations_1e14_per_cm2": {"Al": 3.63, "Tm": 3.63}, "method": "Learned potentials made this structure. NEP89 quenched the two films, and PET-MAD relaxed them, and then, with every mass set to 25 u, melted the middle of the stack at 5000 K, held it at 3200 K for 4.5 ps, cooled it to 1400 K in 9 ps and then to 100 K, and relaxed it. r²SCAN in our DFT code at 500 eV (PAW, Γ point, dipole correction) then relaxed it for up to 12 steps, towards 0.12 eV/Å. Atoms tagged 0 stayed where the potentials put them, and those tagged 2 moved as one body. The undoped stacks' and crystalline oxides' values were calculated beforehand in our DFT code, with the same PAW files. A threshold shift is the vacuum step of a blank, which is the same stack with a layer of HfO₂, less this stack's. The learned potential is poor for open 4f shells, so it melted Lu in place of Tm, and only the DFT relaxation tells the two apart. There Tm is trivalent, with its 4f electrons held in the core, so their levels are left out of the gap.", "check_against_measurements": "This method missed its check: for six elements, differences between mean shifts were 0.32 V off, where 0.25 was allowed and predicting no change gives 0.44. That supports a large change's direction, and not its size. The other quantities are unchecked. Measured with Al alone, in other stacks: +40 mV for each 10¹⁴/cm² (Suarez-Segovia et al., IEEE Electron Device Letters), and +0.12 V for 0.56 nm of its oxide (Zheng et al., IEEE Transactions on Electron Devices, 2022). No measured shift was compared for Tm.", "limits": "There is no silicon channel, gate metal or fixed charge, and the layer was put at the interface by hand. The potentials have no explicit long-range electrostatics. PET-MAD's energies favour large dipoles more than r²SCAN's do, so it probably exaggerates differences between layers. The slab's free faces can set its gap. The melt's height is fixed by an assumed volume for each oxide, which the added thickness mostly repeats.", "note": "This is one small glass. Its step scatters from glass to glass by 0.6 to 1.2 V, depending on the layer, so only the mean of many is a prediction. A state's shares are as our DFT code divides it among the atoms, and another division would give other shares.", "caution": "Some of these results are doubtful; see the notes after them.", "zero_of_the_shifts": "The blank only adds HfO₂ to HfO₂, which should shift nothing, yet its vacuum step lies 0.26 ± 0.05 V from that of the stack with no layer, for an unknown cause. So the zero of these shifts is unsure by about that much, and those from the blank were mostly more negative than the measured ones. This layer's mean shift is negative from the blank and positive from the stack with no layer, so the calculation doesn't show which way it moves a threshold.", "threshold_shift_of_all_cells_V": {"mean": -0.088, "standard_error": 0.086, "cells": 127, "mean_from_the_stack_with_no_layer": 0.173}, "r2SCAN": {"vacuum_step_hafnia_less_silica_eV": -2.296, "slab_gap_eV": 3.705, "highest_filled_state_shares": {"Si": 0.04, "O": 0.96, "Hf": 0.0, "Al": 0.0, "Tm": 0.0}, "lowest_empty_state_shares": {"Si": 0.0, "O": 0.4, "Hf": 0.6, "Al": 0.0, "Tm": 0.0}, "threshold_shift_V": 0.9, "largest_force_left_eV_per_angstrom": 0.096, "dopants": {"Al": {"effective_coordination_number": 3.93, "oxygen_bond_angstrom": 1.761, "share_of_its_oxygens_on_Si": 0.6, "share_of_its_oxygens_on_Hf": 0.33}, "Tm": {"effective_coordination_number": 5.12, "oxygen_bond_angstrom": 2.217, "share_of_its_oxygens_on_Si": 0.52, "share_of_its_oxygens_on_Hf": 0.65}}, "Si_O_Si_bridges": 39, "oxygens_on_one_Si": 18, "O_O_bonds": 0}, "structure_from_the_learned_potentials": {"cell_angstrom": [10.5, 10.5, 29.0], "elements": "Si O O Si O O O O O O O O O O Si O O O O Si O Si O Si O O O Si O O Si O Si Si O O O O O Si O O Si Si Si Si Si O O O O O O Si Si O O O Si Si Si Si O O O O O O Si Si O O O O Hf O O Hf Hf O O Hf O O O O O Hf Hf O O Hf Hf O O Hf O O O O O Hf O O O Hf Hf Hf O O Hf O O O Hf O O O O O O O O Hf O Hf Hf Hf Hf O O O O O O O O Hf Hf Hf Hf O O O Al Al O Tm O Tm Tm Al O Al O O O O O O O Tm O O", "tags": "10011111001101001000000010101101100110010001010000011001001111001111100122122122222111111222112121112121222112121222112211221121211122121222111111111111111111111111", "positions_angstrom": [[6.949, 4.734, 9.548], [6.033, 1.217, 6.398], [3.886, 8.082, 8.714], [4.313, 6.282, 15.043], [0.097, 5.966, 14.902], [1.091, 9.908, 11.268], [10.308, 0.703, 9.46], [8.282, 3.702, 9.162], [4.447, 2.524, 8.125], [1.002, 2.716, 5.362], [4.005, 2.812, 12.558], [9.359, 3.191, 13.664], [8.086, 0.843, 8.084], [1.649, 7.752, 9.879], [3.244, 1.565, 8.654], [6.092, 9.52, 7.93], [6.621, 9.347, 12.615], [9.304, 9.105, 8.133], [6.905, 5.936, 6.127], [1.547, 9.244, 5.965], [5.449, 5.414, 8.377], [9.769, 4.477, 8.594], [0.288, 3.91, 7.494], [2.596, 6.413, 6.088], [3.211, 6.488, 16.191], [10.462, 9.365, 5.686], [8.034, 10.051, 10.394], [6.982, 0.121, 7.1], [4.457, 7.769, 14.411], [6.037, 3.946, 10.6], [2.14, 1.703, 5.976], [9.504, 5.936, 12.44], [6.911, 4.941, 16.355], [4.805, 9.402, 8.901], [7.857, 9.764, 6.032], [10.291, 5.243, 9.933], [1.388, 7.55, 12.443], [8.753, 5.523, 7.904], [1.642, 5.239, 5.49], [4.452, 3.454, 13.956], [5.622, 3.816, 6.226], [9.032, 7.354, 6.069], [8.516, 5.862, 6.34], [0.083, 2.134, 13.278], [4.952, 2.414, 6.574], [0.022, 9.983, 14.829], [9.152, 8.893, 6.498], [4.192, 6.049, 6.069], [2.104, 0.169, 5.424], [2.278, 7.878, 5.383], [9.487, 4.816, 5.479], [6.101, 3.276, 13.638], [2.375, 1.548, 10.064], [5.515, 5.344, 6.741], [2.284, 7.912, 8.466], [5.374, 9.595, 10.39], [2.138, 6.531, 7.643], [2.01, 1.713, 7.612], [8.941, 10.4, 9.093], [0.952, 0.896, 10.596], [0.843, 8.298, 11.13], [9.278, 6.225, 10.857], [3.814, 0.082, 8.492], [1.738, 9.137, 7.569], [9.807, 7.799, 10.788], [0.346, 1.906, 11.715], [7.046, 5.46, 17.897], [4.116, 5.048, 14.038], [6.628, 10.202, 11.25], [0.465, 4.179, 5.904], [3.65, 2.209, 5.627], [6.387, 1.26, 11.582], [7.358, 10.076, 23.572], [2.11, 3.065, 23.59], [7.588, 8.322, 19.526], [2.11, 10.07, 23.577], [4.554, 6.562, 23.638], [2.424, 8.256, 19.481], [5.983, 3.065, 22.098], [9.798, 3.069, 23.636], [7.358, 3.072, 23.566], [0.738, 10.07, 22.106], [9.799, 6.572, 23.629], [0.772, 1.247, 17.936], [6.356, 8.346, 17.97], [9.676, 9.855, 16.233], [3.731, 2.716, 19.574], [4.736, 2.746, 17.465], [7.838, 4.695, 19.592], [2.11, 6.572, 23.588], [4.554, 3.06, 23.633], [0.74, 3.071, 22.115], [2.781, 4.47, 19.463], [9.694, 5.075, 18.368], [10.123, 4.82, 21.82], [5.007, 9.978, 18.087], [2.146, 8.318, 21.626], [0.972, 10.005, 19.947], [6.252, 10.035, 19.959], [8.662, 10.233, 19.204], [7.394, 8.319, 21.621], [6.134, 9.212, 14.521], [10.121, 8.321, 21.814], [1.945, 3.841, 17.708], [2.149, 4.822, 21.633], [8.652, 8.32, 23.203], [3.402, 1.312, 23.211], [7.37, 1.357, 19.549], [4.479, 4.613, 18.126], [7.396, 4.828, 21.617], [2.341, 1.223, 19.452], [4.553, 10.062, 23.636], [8.629, 6.569, 20.124], [9.799, 10.07, 23.629], [8.649, 1.32, 23.2], [7.393, 1.321, 21.614], [8.775, 2.804, 19.142], [3.458, 6.427, 19.557], [10.122, 1.323, 21.816], [4.866, 1.313, 21.814], [3.401, 1.184, 17.553], [6.532, 3.364, 16.391], [4.872, 4.816, 21.823], [3.402, 8.312, 23.212], [6.429, 3.179, 19.974], [5.05, 6.574, 18.231], [8.65, 4.82, 23.203], [10.36, 9.891, 18.145], [5.984, 10.066, 22.103], [1.101, 3.079, 19.984], [6.076, 1.288, 17.996], [10.256, 8.464, 14.279], [2.146, 1.325, 21.626], [4.87, 8.314, 21.82], [0.974, 6.724, 19.927], [7.36, 6.571, 23.582], [9.299, 7.944, 18.121], [0.74, 6.571, 22.111], [5.989, 6.566, 22.108], [3.405, 4.813, 23.216], [0.036, 3.269, 18.138], [3.99, 2.811, 15.448], [1.373, 8.598, 17.74], [3.535, 10.081, 19.602], [0.132, 6.877, 13.393], [5.639, 2.786, 11.813], [6.949, 0.43, 14.976], [7.58, 2.265, 14.725], [7.737, 5.991, 10.326], [2.944, 8.615, 15.971], [9.158, 7.472, 15.928], [10.003, 6.624, 19.07], [3.863, 8.252, 17.972], [9.83, 4.391, 14.944], [5.673, 5.929, 15.965], [10.209, 3.151, 16.177], [7.401, 7.959, 15.195], [9.965, 0.72, 13.934], [8.273, 5.128, 15.539], [1.576, 10.306, 15.251], [6.132, 6.648, 19.958], [1.934, 1.962, 15.917], [1.367, 2.657, 14.061], [4.716, 9.798, 16.086]]}, "structure_after_r2SCAN": {"cell_angstrom": [10.5, 10.5, 29.0], "elements": "Si O O Si O O O O O O O O O O Si O O O O Si O Si O Si O O O Si O O Si O Si Si O O O O O Si O O Si Si Si Si Si O O O O O O Si Si O O O Si Si Si Si O O O O O O Si Si O O O O Hf O O Hf Hf O O Hf O O O O O Hf Hf O O Hf Hf O O Hf O O O O O Hf O O O Hf Hf Hf O O Hf O O O Hf O O O O O O O O Hf O Hf Hf Hf Hf O O O O O O O O Hf Hf Hf Hf O O O Al Al O Tm O Tm Tm Al O Al O O O O O O O Tm O O", "tags": "10011111001101001000000010101101100110010001010000011001001111001111100122122122222111111222112121112121222112121222112211221121211122121222111111111111111111111111", "positions_angstrom": [[6.938, 4.674, 9.492], [6.033, 1.217, 6.398], [3.886, 8.082, 8.714], [4.362, 5.935, 14.925], [0.211, 5.696, 14.798], [1.077, 9.83, 11.247], [10.359, 0.659, 9.381], [8.294, 3.671, 9.121], [4.447, 2.524, 8.125], [1.002, 2.716, 5.362], [4.037, 2.51, 12.427], [9.456, 2.939, 13.639], [8.086, 0.843, 8.084], [1.61, 7.712, 9.852], [3.244, 1.565, 8.654], [6.092, 9.52, 7.93], [6.665, 9.136, 12.519], [9.304, 9.105, 8.133], [6.905, 5.936, 6.127], [1.547, 9.244, 5.965], [5.449, 5.414, 8.377], [9.769, 4.477, 8.594], [0.288, 3.91, 7.494], [2.596, 6.413, 6.088], [3.443, 6.153, 16.235], [10.462, 9.365, 5.686], [8.086, 10.079, 10.397], [6.982, 0.121, 7.1], [4.448, 7.422, 14.289], [6.054, 3.772, 10.492], [2.14, 1.703, 5.976], [9.451, 5.805, 12.411], [7.001, 4.537, 16.149], [4.805, 9.402, 8.901], [7.857, 9.764, 6.032], [10.281, 5.221, 9.937], [1.38, 7.428, 12.396], [8.753, 5.523, 7.904], [1.642, 5.239, 5.49], [4.387, 3.211, 13.832], [5.622, 3.816, 6.226], [9.032, 7.354, 6.069], [8.516, 5.862, 6.34], [0.147, 1.861, 13.23], [4.952, 2.414, 6.574], [0.003, 9.711, 14.775], [9.152, 8.893, 6.498], [4.192, 6.049, 6.069], [2.104, 0.169, 5.424], [2.278, 7.878, 5.383], [9.487, 4.816, 5.479], [6.042, 3.259, 13.519], [2.38, 1.507, 10.066], [5.515, 5.344, 6.741], [2.284, 7.912, 8.466], [5.397, 9.776, 10.376], [2.138, 6.531, 7.643], [2.01, 1.713, 7.612], [8.965, 10.404, 9.065], [0.97, 0.809, 10.545], [0.81, 8.22, 11.117], [9.231, 6.16, 10.85], [3.814, 0.082, 8.492], [1.738, 9.137, 7.569], [9.762, 7.735, 10.803], [0.279, 1.779, 11.644], [7.094, 5.097, 17.692], [3.885, 4.757, 13.938], [6.71, 10.142, 11.276], [0.465, 4.179, 5.904], [3.65, 2.209, 5.627], [6.643, 1.192, 11.925], [7.486, 9.72, 23.439], [2.239, 2.709, 23.456], [7.656, 7.955, 19.383], [2.239, 9.714, 23.444], [4.682, 6.206, 23.505], [2.504, 7.912, 19.353], [6.111, 2.709, 21.965], [9.926, 2.713, 23.502], [7.486, 2.717, 23.432], [0.866, 9.715, 21.972], [9.928, 6.216, 23.496], [0.856, 0.912, 17.836], [6.416, 7.982, 17.83], [9.663, 9.609, 16.175], [3.865, 2.341, 19.49], [4.895, 2.388, 17.265], [7.879, 4.389, 19.423], [2.238, 6.216, 23.455], [4.682, 2.704, 23.5], [0.868, 2.716, 21.981], [2.935, 4.083, 19.342], [9.776, 4.741, 18.256], [10.251, 4.464, 21.687], [5.085, 9.646, 17.985], [2.275, 7.962, 21.493], [1.081, 9.65, 19.823], [6.345, 9.673, 19.828], [8.758, 9.873, 19.121], [7.523, 7.964, 21.488], [6.117, 8.904, 14.422], [10.249, 7.965, 21.681], [2.09, 3.449, 17.618], [2.278, 4.467, 21.5], [8.781, 7.964, 23.07], [3.53, 0.957, 23.078], [7.482, 1.011, 19.414], [4.631, 4.218, 17.999], [7.524, 4.472, 21.484], [2.46, 0.885, 19.32], [4.682, 9.707, 23.503], [8.722, 6.221, 20.005], [9.928, 9.714, 23.496], [8.778, 0.964, 23.067], [7.522, 0.965, 21.481], [8.846, 2.458, 18.966], [3.552, 6.065, 19.388], [10.25, 0.968, 21.683], [4.995, 0.958, 21.681], [3.516, 0.848, 17.428], [6.664, 2.959, 16.148], [5.0, 4.46, 21.69], [3.53, 7.956, 23.078], [6.539, 2.826, 19.859], [5.091, 6.215, 18.025], [8.778, 4.464, 23.07], [10.432, 9.565, 18.043], [6.112, 9.71, 21.97], [1.212, 2.735, 19.866], [6.181, 0.93, 17.879], [10.212, 8.2, 14.229], [2.274, 0.969, 21.493], [4.998, 7.958, 21.687], [1.055, 6.404, 19.81], [7.488, 6.216, 23.449], [9.365, 7.607, 18.016], [0.869, 6.215, 21.978], [6.117, 6.21, 21.975], [3.534, 4.458, 23.083], [0.129, 2.942, 18.056], [4.051, 2.498, 15.308], [1.425, 8.238, 17.617], [3.634, 9.749, 19.502], [0.158, 6.665, 13.327], [5.676, 2.689, 11.754], [6.905, 0.117, 14.924], [7.512, 1.797, 14.078], [7.688, 5.919, 10.322], [2.969, 8.283, 15.884], [9.13, 7.135, 15.834], [10.09, 6.288, 18.951], [3.927, 7.948, 17.879], [9.934, 4.118, 14.907], [5.772, 5.479, 15.663], [10.478, 2.905, 16.083], [7.381, 7.66, 15.077], [9.955, 0.446, 13.839], [8.407, 4.878, 15.463], [1.561, 9.989, 15.188], [6.239, 6.245, 19.795], [1.997, 1.67, 15.869], [1.506, 2.233, 13.943], [4.728, 9.447, 15.975]]}, "notes_on_the_results": {"known_limit": "Where our DFT code holds a lanthanide's 4f shell in the core, it uses pslibrary's PAW files with an added f projector. That projector was set by agreement with VASP, so a repeat in VASP isn't wholly independent. "}, "run_times": ["melt and quench of 2 cells with the learned potential PET-MAD, 64 runs (164 atoms): 3,037 to 5,929 s each on 4 vCPUs (AMD EPYC, Intel Xeon).", "r²SCAN relaxation in our DFT code, 127 runs (164 atoms): 94 to 840 s each on 16 vCPUs (AMD EPYC, Intel Xeon).", "HSE06 single point in our DFT code, 4 runs (164 atoms): 530 to 1,198 s each on 16 vCPUs (AMD EPYC, Intel Xeon)."]}